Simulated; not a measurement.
{"formula": "CaFe6Ge6", "space_group": "Immm", "property": "magnetic ground state among collinear orders", "method": {"name": "r²SCAN", "program": "dft", "known_error": "On metals of V to Ni other than oxides and halides in our tests, it told rightly whether a magnet has a net moment or is an antiferromagnet in 82 of 96, made strong magnets' net moments 14% too large on average, and gave moments to 13 of 22 that have no magnetic order. Its competing phases and elements may have used any of our builds. Put on one zero, their energies agreed within 0.13 meV per atom in nine of ten, but about one magnetic run in fifty ended in another state."}, "notes": ["The moments are spins alone, and a site's is that within a sphere whose radius is about 0.4 of its atom's shortest bond.", "A label such as Fe1 counts that element's sites, in the structure's order.", "r²SCAN puts the magnetic metals Cr, Fe and Co too low in energy beside many of their compounds, so one that has been made can seem unstable, most of all where that element is among its competing phases.", "Plain r²SCAN's moments in the antiferromagnetic metals that we tested were about right where the measured ones are large, but 1 to 2 μB too high where those are about 2 μB or less. Plain r²SCAN also gives moments, small or large, to many metals that have no magnetic order."], "caution": "Some of these results are doubtful; see the notes after them.", "structure": {"cell": {"a": 5.121, "b": 8.17, "c": 8.846}, "sites": [["Ca", "2a", 0, 0, 0], ["Fe", "4h", 0, 0.2473, 0.5], ["Fe", "8k", 0.25, 0.25, 0.25], ["Ge", "4g", 0, 0.3468, 0], ["Ge", "4i", 0, 0, 0.3345], ["Ge", "4j", 0.5, 0, 0.1663]], "relaxed_in": "r²SCAN", "starting_structure": "a calculated one from the Alexandria database"}, "values": {"magnetic_order": "antiferromagnetic", "kind_of_order_is_decided_in_this_method": true, "net_moment_μB_per_formula_unit": 0.0, "site_moments_μB": {"Fe1": [2.54, -2.54], "Fe2": [2.54, -2.54], "Ge1": [0.05, -0.05]}, "list_of_orders": [{"order": "the ground state's order (spins opposed in none of the Fe1–Fe2 pairs at 2.55 Å, all of the Fe1–Fe1 pairs at 4.08 Å and all of the Fe2–Fe2 pairs at 4.12 Å)", "energy_meV_per_magnetic_atom": -13.6}, {"order": "parallel spins", "energy_meV_per_magnetic_atom": 0}, {"order": "spins opposed in half of the Fe1–Fe2 pairs at 2.55 Å, none of the Fe1–Fe1 pairs at 4.08 Å and all of the Fe2–Fe2 pairs at 4.12 Å", "energy_meV_per_magnetic_atom": 120}, {"order": "spins opposed in all of the Fe1–Fe2 pairs at 2.55 Å, all of the Fe1–Fe1 pairs at 4.08 Å and all of the Fe2–Fe2 pairs at 4.12 Å", "energy_meV_per_magnetic_atom": 211}]}, "ground_state": {"method": "r²SCAN", "program": "dft", "energy_above_hull_meV_per_atom": 25}, "notes_on_the_results": {"notes": ["By their coarse meshes of k-points, the list's energies can be several meV off.", "Spins are parallel out to 2.56 Å, and opposed in all of the Fe1–Fe1 pairs at 4.04 Å and in all of the Fe2–Fe2 pairs at 4.09 Å. The spins form alternating (010) layers, 4.1 Å apart.", "This is the lowest state found from 19 collinear starts. The list's distances and energies, per Fe, are from rougher runs with fewer k-points, on the structure relaxed from parallel spins. With the two compared states relaxed and with the full k-points, this state lies 15.9 meV per Fe below parallel spins. The list leaves out further states, from +120 up."]}}